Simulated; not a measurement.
{"formula": "MnRh5Pd2", "space_group": "I4/mmm", "property": "Bader charges", "method": {"name": "r²SCAN, with Bader's analysis of the density", "program": "our DFT code", "known_error": "In our tests on over 100 crystals, our DFT code's and VASP's mean charges of an element differed by 0.01 e in the median, and by about 0.3 e at most, in perchlorates, where our DFT code's match a calculation with all the electrons."}, "notes": ["Sites are numbered by element in the order of the structure's list, and are given only where an element's atoms differ by 0.05 e or more.", "A Bader charge is not an oxidation state: in a salt it's usually smaller, and in an alloy it also counts how the atoms share the space.", "Our own script averages the atoms' charges, and gives any maximum of the density on a bond between two like atoms of a non-metal or metalloid to those atoms.", "Electrons between the atoms, as in an electride, count as an atom's unless the density has a maximum there.", "The remaining notes are on the crystal's structure and ground state.", "A non-collinear magnetic order, of which none was calculated, may be lower.", "r²SCAN can give a metal moments that are too large, or that the real one lacks, and can choose the wrong order."], "structure": {"cell": {"a": 3.82, "c": 15.347}, "sites": [["Mn", "2a", 0, 0, 0], ["Rh", "2b", 0, 0, 0.5], ["Rh", "8g", 0, 0.5, 0.1203], ["Pd", "4e", 0, 0, 0.2505]], "relaxed_in": "r²SCAN", "starting_structure": "a calculated one from the Alexandria database"}, "values": {"mean_charges_e": {"Mn": 0.93, "Rh": -0.15, "Pd": -0.08}, "charges_of_unlike_sites_e": {"Rh1": -0.21, "Rh2": -0.14}, "mean_basin_volumes_Å3": {"Mn": 9.6, "Rh": 14.7, "Pd": 14.5}}, "ground_state": {"method": "r²SCAN", "program": "our DFT code", "energy_above_hull_meV_per_atom": 102, "magnetic_order": "antiferromagnetic"}, "run_times": {"this_property": ["Our DFT code, r²SCAN single point with Bader charges (16 atoms, 400 k-points, spin-polarised): 49 s on 16 vCPUs (AMD EPYC)."]}}